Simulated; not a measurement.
{"formula": "HfV6Ga6", "space_group": "Immm", "property": "a calculation that gave no result", "of": {"calculation": "magnetocrystalline anisotropy", "settings": {"functional": "r2SCAN", "self-consistent": false}}, "method": {"name": "magnetocrystalline anisotropy, for the crystal as relaxed in r²SCAN", "program": "dft"}, "notes": ["The remaining notes are on the crystal's structure and ground state.", "r²SCAN can give a metal moments that are too large, or that the real one lacks, and can choose the wrong order."], "caution": "The crystal's structure or ground state is in some doubt; see the notes after the results.", "structure": {"cell": {"a": 5.156, "b": 8.824, "c": 8.859}, "sites": [["Hf", "2a", 0, 0, 0], ["V", "4j", 0.5, 0, 0.2428], ["V", "8k", 0.25, 0.25, 0.25], ["Ga", "4g", 0, 0.337, 0], ["Ga", "4h", 0, 0.3284, 0.5], ["Ga", "4i", 0, 0, 0.3139]], "relaxed_in": "r²SCAN", "starting_structure": "a calculated one from the Alexandria database"}, "ground_state": {"method": "r²SCAN", "program": "dft", "energy_above_hull_meV_per_atom": 91, "magnetic_order": "ferrimagnetic", "kind_of_order_is_decided_in_this_method": false}, "notes_on_the_results": {"notes": ["The anisotropy is not settled, since the spins' response to spin–orbit coupling comes out unstable. An unstable response may be the method's fault, or the calculated collinear order may be no minimum.", "The remaining notes are on the crystal's structure and ground state.", "The magnetic order is undecided, since the lowest states are too close to rank with confidence."]}, "run_times": {"this_calculation": ["r²SCAN single point with force-theorem magnetic anisotropy, stopped by an error, 3 runs (13 atoms, 7×7×7 k-mesh, spin-polarised): 51 s to 4.9 min each on 16 vCPUs, summing to 7.2 min."]}}